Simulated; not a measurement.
{"formula": "BaPdCl6", "space_group": "C2/c", "property": "electric field gradients and quadrupole couplings", "method": {"name": "r²SCAN+rVV10", "program": "dft", "known_error": "In our tests on 74 crystals, 83 quadrupole couplings of various elements lay typically 10% from the measured ones, and within 25% four times in five, though small ones can be far off."}, "notes": ["The gradients are for atoms at rest. Vzz is the tensor's principal value of largest size. A coupling is the size of eQVzz/h, for the isotope's tabulated quadrupole moment Q (Stone, IAEA, INDC(NDS)-0833, 2021). A site's number counts its element's sites in the structure's order.", "The remaining notes are on the crystal's structure and ground state.", "In our tests on compounds of Rh, Ir, Pd, Pt or Au with oxygen or a halogen, the gap in r²SCAN+rVV10 was typically 30 to 50% narrower than HSE06's, which may itself be too wide."], "caution": "The crystal's structure or ground state is in some doubt; see the notes after the results.", "structure": {"cell": {"a": 9.54, "b": 8.677, "c": 10.268, "beta": 90.91}, "sites": [["Ba", "4e", 0, 0.5274, 0.25], ["Pd", "4c", 0.25, 0.25, 0], ["Cl", "8f", 0.0162, 0.1958, 0.9501], ["Cl", "8f", 0.1987, 0.4878, 0.5028], ["Cl", "8f", 0.2043, 0.2288, 0.222]], "relaxed_in": "r²SCAN+rVV10", "starting_structure": "a guess, made by putting other elements into another crystal's structure, and relaxing or resizing it with learned potentials"}, "values": {"sites": {"Ba": {"Vzz_1e21_V_per_m2": -2.85, "asymmetry": 0.1, "isotope": "137Ba", "quadrupole_coupling_size_MHz": 16.3, "highest_NQR_line_MHz": 8.16}, "Pd": {"Vzz_1e21_V_per_m2": null}, "Cl1": {"Vzz_1e21_V_per_m2": 27.4, "asymmetry": 0.07, "Vzz_axis": "towards a neighbouring Pd", "isotope": "35Cl", "quadrupole_coupling_size_MHz": 54.1, "highest_NQR_line_MHz": 27.1}, "Cl2": {"Vzz_1e21_V_per_m2": 25.0, "asymmetry": 0.11, "Vzz_axis": "towards a neighbouring Pd", "isotope": "35Cl", "quadrupole_coupling_size_MHz": 49.4, "highest_NQR_line_MHz": 24.7}, "Cl3": {"Vzz_1e21_V_per_m2": 25.7, "asymmetry": 0.29, "Vzz_axis": "towards a neighbouring Pd", "isotope": "35Cl", "quadrupole_coupling_size_MHz": 50.8, "highest_NQR_line_MHz": 25.8}}}, "ground_state": {"method": "r²SCAN+rVV10", "program": "dft", "energy_above_hull_meV_per_atom": 0, "magnetic_order": "none"}, "notes_on_the_results": {"notes": ["In 10²¹ V/m², Vzz comes out as −2.41 (asymmetry 0.20) at Pd. That isn't given as a value, since it's what is left of large parts that cancel, on which our codes have disagreed.", "By Löwdin's projections, Cl1's p orbital along the axis of Vzz holds 1.50 electrons, and the two across it 1.92 each on average; Cl2's p orbital along the axis of Vzz holds 1.52 electrons, and the two across it 1.90 each on average; Cl3's p orbital along the axis of Vzz holds 1.51 electrons, and the two across it 1.91 each on average. These counts move charge from anions to cations, so they compare only between sites with like neighbours, and to about 0.03 electron. In our tests such counts followed large changes of a gradient, but not always those of about 10%.", "The remaining notes are on the crystal's structure and ground state.", "Learned potentials relaxed some other structures of this formula and put them higher, and DFT didn't calculate them, so one may still be lower."]}, "run_times": {"this_property": ["r²SCAN+rVV10 single point with electric field gradients (16 atoms, 100 k-points): 15 s on 16 vCPUs (Intel Xeon).", "r²SCAN+rVV10 single point (16 atoms, 100 k-points): 23 s on 16 vCPUs (Intel Xeon).", "Together these used 10 vCPU-minutes."]}}